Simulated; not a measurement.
{"material": "amorphous Zr₆₀Al₂₈Hf₁₂ oxide", "family": "optical oxide films and glasses", "design": {"base": "Zr", "second": "Hf", "second_percent": 12, "third": "Al", "third_percent": 28, "fourth": null, "fourth_percent": 0}, "nominal_atomic_percent": {"Al": 9.79, "Hf": 4.2, "O": 65.03, "Zr": 20.98}, "method": "One cell of this glass, which learned potentials quenched from the melt and DFT then relaxed. One cell's values scatter about the glass's. Springs kept the hot anions from pairing. So fast a quench leaves more disorder than a real glass has, and the composition may really crystallise or unmix. VASP then calculated the cells in r²SCAN+rVV10 at one k-point, without spin. A cell counts as relaxed if no force is over 0.15 eV/Å. A learned potential proposes how the ions follow a strain or a field, and directions in which it slides are pinned. That can leave one cell's modulus a fifth too high. The moduli are Voigt's averages, an upper bound. Neighbours are counted within 1.32 times the cation's usual distance to its three nearest anions, and their means are over the cations. The mean bond length averages each kind of bond's median. The formation energy is from the elements' crystals and molecules, whose runs had their own cutoff and k-meshes, with no correction. The electrons' responses are plain r²SCAN's. The spectrum is of independent electrons on a finer mesh, with the empty bands raised by HSE06's shift. Tauc's line is fitted where α is 30,000 to 200,000 per cm, and no gap is given where it ends well below the cells' lowest transitions. The index is at 633 nm, from ε∞ in a finite field, with that spectrum's dispersion.", "check_against_measurements": {"summary": "Against measurements on dense films and bulk glasses of oxides and oxynitrides, this method's mean error, and its root-mean-square error in a change, were: density 1% low and 5% (45 cases); Young's modulus 18% low and 21% (29 cases); index 1% high and 3% (34 cases); dielectric constant κ 3% low and 37% (76 cases); Tauc gap 13% low and 23% (31 cases, and 1 with no value). Over amorphous materials of all sorts, they were 1% high and 2% for 50 bond lengths, and 1% high and 13% for 53 coordination numbers. No formation energy or thermal conductivity was compared.", "properties": {"density": {"bar": "met", "least_change_taken_as_resolved": "12%"}, "Young's modulus": {"bar": "missed, with an error in a change of 21% (23% among films), against a bar of 11% and 64% for predicting no change", "least_change_taken_as_resolved": "26%"}, "refractive index": {"bar": "missed, with an error in a change of 4.1% among films, against a bar of 3.5% and 19% for predicting no change", "least_change_taken_as_resolved": "7%"}, "dielectric constant κ": {"bar": "missed, with an error in a change of 37% (45% among films), against a bar of 15% and 90% for predicting no change", "least_change_taken_as_resolved": "57%"}, "Tauc gap": {"bar": "missed, with an error in a change of 23%, against a bar of 9% and 39% for predicting no change", "least_change_taken_as_resolved": "26%"}, "mean bond length": {"bar": "missed, with an error in a change of 2.7% among films, against a bar of 2% and 22% for predicting no change", "least_change_taken_as_resolved": "4%"}, "mean coordination number": {"bar": "missed, with an error in a change of 13% (15% among films), against a bar of 10% and 69% for predicting no change", "least_change_taken_as_resolved": "17%"}}}, "known_limit": "In the comparison with measurements, five of nine films with much La or Zr had a calculated κ of 1.6 to 1.8 times the measured one, though two of LaLuO₃ had a third too little. So a rise in κ that comes from adding either may not be real.", "atoms_in_the_cell": {"Al": 10, "Hf": 4, "O": 67, "Zr": 22}, "density_g_per_cm3": 5.386, "youngs_modulus_gpa": 147.811, "mean_coordination": 5.861, "mean_bond_length_angstrom": 2.063, "formation_energy_ev_per_atom": -3.54, "bulk_modulus_gpa": 129.662, "shear_modulus_gpa": 56.416, "failures": [], "structure_from_the_learned_potential": {"cubic_cell_side_angstrom": 10.782, "positions_angstrom": {"Al": [[3.171, 0.21, 4.867], [6.866, 4.727, 4.795], [10.616, 9.555, 7.065], [2.809, 2.55, 10.251], [4.538, 9.875, 9.293], [4.256, 5.686, 4.283], [8.886, 9.081, 4.13], [6.574, 9.559, 0.833], [9.547, 4.18, 4.742], [3.333, 1.129, 7.594]], "Hf": [[5.394, 7.135, 7.203], [1.911, 7.772, 8.839], [1.138, 0.161, 10.106], [6.295, 1.39, 9.877]], "O": [[6.2, 3.076, 8.462], [5.738, 9.065, 8.247], [0.047, 5.729, 2.19], [0.614, 0.433, 2.594], [7.237, 9.45, 4.995], [3.519, 7.705, 7.667], [0.474, 9.466, 8.844], [0.884, 3.485, 6.904], [9.628, 2.567, 1.694], [5.277, 5.206, 0.563], [1.113, 8.267, 6.912], [2.844, 6.469, 10.368], [9.572, 6.574, 8.18], [8.203, 4.923, 6.096], [4.38, 7.137, 3.241], [4.612, 5.198, 7.378], [8.778, 10.754, 3.385], [8.164, 7.288, 4.305], [9.018, 9.341, 8.031], [5.396, 4.474, 3.484], [4.722, 0.719, 8.543], [1.493, 5.772, 8.002], [5.402, 10.522, 10.692], [2.339, 1.112, 0.657], [0.359, 7.192, 10.28], [8.983, 3.346, 8.534], [3.115, 3.859, 8.99], [0.396, 3.526, 3.904], [3.556, 2.533, 6.536], [4.811, 0.691, 4.566], [6.293, 9.607, 2.63], [2.142, 1.461, 8.892], [2.866, 9.462, 9.617], [0.127, 0.398, 6.518], [9.772, 8.83, 5.621], [10.33, 1.395, 10.368], [2.954, 10.546, 6.53], [7.524, 0.841, 8.403], [9.338, 2.648, 5.605], [7.893, 8.403, 0.023], [8.478, 5.435, 0.604], [4.598, 2.638, 10.653], [2.289, 8.491, 1.415], [2.591, 5.643, 2.213], [6.159, 6.231, 9.03], [2.232, 1.625, 4.386], [1.88, 3.534, 0.707], [7.306, 0.853, 5.945], [4.807, 8.422, 5.549], [5.791, 6.12, 5.23], [7.302, 7.716, 6.845], [3.08, 4.242, 4.649], [2.906, 6.284, 5.464], [7.699, 0.255, 0.598], [10.563, 9.74, 0.545], [7.114, 2.957, 0.234], [10.726, 4.484, 10.063], [1.282, 7.576, 4.046], [2.515, 9.659, 4.032], [3.782, 2.582, 2.535], [6.252, 3.237, 5.571], [6.433, 2.138, 2.921], [8.274, 4.662, 3.584], [6.929, 6.889, 2.21], [10.479, 5.649, 5.249], [5.379, 8.093, 0.468], [9.793, 8.336, 2.74]], "Zr": [[7.272, 9.875, 7.15], [1.269, 5.503, 0.535], [2.676, 8.297, 5.647], [8.865, 6.348, 2.529], [5.492, 3.374, 1.649], [1.752, 2.163, 2.336], [9.689, 8.48, 9.858], [3.774, 7.214, 1.283], [6.831, 0.48, 3.938], [5.032, 4.451, 9.271], [6.147, 7.964, 3.985], [10.467, 4.759, 8.118], [1.359, 5.567, 3.897], [7.636, 2.556, 7.042], [0.987, 9.107, 2.683], [4.478, 2.726, 4.572], [2.769, 4.524, 6.97], [9.489, 0.584, 1.482], [9.141, 3.327, 10.71], [9.023, 6.932, 6.261], [0.505, 2.027, 5.595], [6.824, 6.581, 0.133]]}}, "structure_relaxed_by_dft": {"cubic_cell_side_angstrom": 10.779, "positions_angstrom": {"Al": [[3.169, 0.209, 4.858], [6.868, 4.722, 4.802], [10.617, 9.555, 7.067], [2.802, 2.547, 10.252], [4.531, 9.871, 9.293], [4.259, 5.689, 4.286], [8.882, 9.087, 4.123], [6.566, 9.562, 0.835], [9.545, 4.181, 4.751], [3.331, 1.128, 7.588]], "Hf": [[5.394, 7.126, 7.211], [1.912, 7.765, 8.838], [1.143, 0.154, 10.1], [6.294, 1.387, 9.88]], "O": [[6.195, 3.07, 8.458], [5.726, 9.05, 8.251], [0.05, 5.733, 2.192], [0.608, 0.43, 2.603], [7.235, 9.451, 4.987], [3.513, 7.7, 7.663], [0.47, 9.459, 8.842], [0.878, 3.494, 6.899], [9.648, 2.559, 1.7], [5.27, 5.222, 0.569], [1.097, 8.248, 6.914], [2.854, 6.455, 10.351], [9.559, 6.585, 8.19], [8.211, 4.917, 6.107], [4.381, 7.132, 3.238], [4.613, 5.189, 7.379], [8.774, 10.753, 3.381], [8.17, 7.296, 4.307], [9.013, 9.33, 8.018], [5.397, 4.476, 3.49], [4.724, 0.714, 8.533], [1.481, 5.774, 7.999], [5.39, 10.521, 10.691], [2.337, 1.109, 0.657], [0.365, 7.189, 10.282], [8.978, 3.353, 8.54], [3.107, 3.855, 8.986], [0.401, 3.541, 3.914], [3.537, 2.528, 6.526], [4.806, 0.69, 4.551], [6.299, 9.601, 2.631], [2.143, 1.458, 8.888], [2.859, 9.463, 9.62], [0.157, 0.399, 6.529], [9.775, 8.85, 5.61], [10.328, 1.401, 10.365], [2.961, 10.539, 6.523], [7.526, 0.833, 8.41], [9.34, 2.637, 5.597], [7.897, 8.416, 0.044], [8.484, 5.442, 0.6], [4.595, 2.642, 10.646], [2.295, 8.468, 1.413], [2.593, 5.633, 2.205], [6.164, 6.227, 9.028], [2.236, 1.624, 4.375], [1.867, 3.528, 0.7], [7.288, 0.851, 5.948], [4.803, 8.414, 5.548], [5.793, 6.112, 5.234], [7.293, 7.713, 6.824], [3.08, 4.242, 4.637], [2.913, 6.278, 5.466], [7.687, 0.266, 0.605], [10.572, 9.741, 0.541], [7.111, 2.964, 0.232], [10.721, 4.492, 10.056], [1.281, 7.572, 4.057], [2.51, 9.655, 4.032], [3.78, 2.595, 2.529], [6.253, 3.234, 5.572], [6.425, 2.15, 2.932], [8.272, 4.665, 3.594], [6.931, 6.883, 2.213], [10.468, 5.659, 5.248], [5.385, 8.093, 0.46], [9.786, 8.339, 2.736]], "Zr": [[7.253, 9.876, 7.148], [1.265, 5.503, 0.529], [2.673, 8.298, 5.649], [8.871, 6.351, 2.536], [5.489, 3.381, 1.649], [1.743, 2.161, 2.33], [9.681, 8.465, 9.845], [3.787, 7.192, 1.274], [6.827, 0.484, 3.933], [5.029, 4.448, 9.271], [6.148, 7.961, 3.988], [10.455, 4.758, 8.107], [1.363, 5.557, 3.898], [7.634, 2.557, 7.046], [0.993, 9.098, 2.682], [4.476, 2.725, 4.562], [2.766, 4.528, 6.972], [9.494, 0.578, 1.479], [9.148, 3.324, 10.706], [9.038, 6.956, 6.261], [0.51, 2.028, 5.591], [6.832, 6.584, 0.134]]}}, "run_times": ["melt and quench on the learned potential PET-MAD-S 1.6 (with VASP's single points, to correct its pressure), 6 runs (100 to 103 atoms): 2,697 to 6,502 s each on 4 vCPUs (AMD EPYC, Intel Xeon).", "r²SCAN+rVV10 relaxation in VASP, 6 runs (100 to 103 atoms): 273 to 1,243 s each on 16 vCPUs (AMD EPYC, Intel Xeon).", "r²SCAN response to a field in VASP, 4 runs (100 to 103 atoms): 989 to 1,788 s each on 16 vCPUs (AMD EPYC, Intel Xeon).", "r²SCAN+rVV10 force constants in VASP, 4 runs (100 to 103 atoms): 496 to 670 s each on 16 vCPUs (AMD EPYC).", "r²SCAN+rVV10 elastic constants in VASP, 6 runs (100 to 103 atoms): 815 to 1,035 s each on 16 vCPUs (AMD EPYC, Intel Xeon).", "HSE06 levels in VASP, 4 runs (100 to 103 atoms): 262 to 296 s each on 16 vCPUs (AMD EPYC).", "r²SCAN optical spectrum in VASP, 4 runs (100 to 103 atoms): 618 to 852 s each on 16 vCPUs (AMD EPYC, Intel Xeon)."]}